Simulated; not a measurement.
{"property": "migration barrier, by several methods", "host": "HfO2", "host_structure": "polar orthorhombic", "defect": "interstitial Ag", "charge": 0, "unpaired_electrons": 1, "definition": "The highest point of the lowest path that was found on which the guest can travel without end in at least one direction, counted from the defect's lowest form (a form is a relaxed local minimum), at a fixed charge and spin. As for diffusion in equilibrium, the path needn't pass through that form, though a guest that starts there has to get out of it first. The guest may take a host atom's site while that atom stays beside it (within 3.3 Å for the lowest form, unless the path has a lower one, and about 4.7 Å on the way, or 0.3 Å more in the larger cell). It leaves out the energy to form the defect, and any trapping at others. That path is r²SCAN's, for travel along [0 0 1]. A rough first look in r²SCAN tried the charges +2, +1 and 0. This one was taken as the lowest of those over part of the gap. It needn't be the stable one at a given Fermi level.", "in_every_method": "The structures are r²SCAN's, in fixed supercells on the host's r²SCAN lattice, and the other methods' values are at those. A method shares the doubts of those that it builds on. There is no zero-point, thermal or spin–orbit term, and the two functionals have no added dispersion term. The number of unpaired electrons is held.", "check_against_measurements": "The only measured barriers of interstitials in oxides were of H, Li and He in TiO₂, SnO₂ and In₂O₃. The methods agreed far better with each other than with those. The search can miss a lower form or path, which no later method would mend, and a measured barrier can include trapping or be along a harder direction.", "methods": [{"method": "r²SCAN", "program": "dft", "how": "Plane-wave PAW DFT, on the host's r²SCAN lattice, with the supercell fixed and all atoms free. Forms were relaxed from many starts and joined by climbing-image elastic bands, in r²SCAN at 420 eV, in 96 sites with one mean-value k-point. The search then went on from its low forms and hops in 288 sites with the Γ point. In all it took 180 relaxations and 116 bands in r²SCAN. r²SCAN's barrier is from single points on the deciding structures, at 520 eV with one mean-value k-point. Those runs were made earlier, and aren't among the times below.", "known_error": "It missed 5 measured barriers in oxides by 0.42 eV on average (at worst 1.16 too low).", "barrier_eV": 1.24}, {"method": "HSE06", "program": "dft", "how": "r²SCAN's value, plus the change from r²SCAN to HSE06 in self-consistent single points, in 96 sites at 520 eV with one mean-value k-point.", "known_error": "It missed 5 measured barriers in oxides by 0.44 eV on average (at worst 1.17 too low).", "barrier_eV": 1.2}, {"method": "RPA+ on r²SCAN's orbitals", "program": "dft", "how": "r²SCAN's value, plus the change from r²SCAN to exact exchange with random-phase correlation and a local short-range correction, evaluated once on r²SCAN's orbitals. That is for the whole cell of 96 sites at 500 eV, without the cores' correlation, at the one k-point (½, ½, 0).", "known_error": "It missed 5 measured barriers in oxides by 0.47 eV on average (at worst 1.16 too low). Another k-point moved its change by up to 0.24 eV in a test with a small gap, and by 0.03 or less in four others.", "doubts": ["Some of these results are doubtful; see the notes after them."], "barrier_eV": 1.29, "each_run_with_its_scf": ["78.2 minutes on 60 vCPUs, with 56 GiB", "84.2 minutes on 60 vCPUs, with 56 GiB"], "notes_on_the_results": {"doubts": ["The program warned of lost_moment, as given below."]}}, {"method": "RPA+ on HSE06's orbitals", "program": "dft", "how": "HSE06's value, plus the change from HSE06 to exact exchange with random-phase correlation and a local short-range correction, evaluated once on HSE06's orbitals. That is for the whole cell of 96 sites at 500 eV, without the cores' correlation, at the one k-point (½, ½, 0).", "known_error": "It missed 5 measured barriers in oxides by 0.47 eV on average (at worst 1.16 too low). Other k-points moved its change by up to 0.05 eV in five hops in Si and Ge.", "doubts": ["Some of these results are doubtful; see the notes after them."], "barrier_eV": 1.29, "each_run_with_its_scf": ["120.0 minutes on 60 vCPUs, with 76 GiB", "58.2 minutes on 60 vCPUs, with 75 GiB"], "notes_on_the_results": {"doubts": ["The program warned of lost_moment, as given below."]}}, {"method": "CCSD(T) embedded in RPA+", "program": "dft", "how": "The value in RPA+ on HSE06's orbitals, plus the change when coupled cluster with singles, doubles and perturbative triples replaces it for a region around the defect, in the same cell and at the same k-point. It keeps about 8 to 11 virtual natural orbitals for each occupied one, with an MP2 correction for more. The rest of the crystal stays in RPA+.", "known_error": "It missed 5 measured barriers in oxides by 0.46 eV on average (at worst 1.13 too low). A larger region or more virtual orbitals moved it by up to 0.03 eV in five simple closed-shell hops.", "why_null": "It wasn't run, since a region of whole shells, with all the nearest neighbours of the atoms that change, would have over about 33 occupied orbitals, the limit that was set for these machines' memory.", "barrier_eV": null}], "warnings_in_those_runs": {"lost_moment": "An atom or the cell lost its initial magnetic moment."}, "structures": {"about": "r²SCAN's places in the smaller cell, in Å, of the atoms near the change, at the minimum and then at the saddle, where like atoms are paired by nearness. The saddle needn't lie beside the minimum, so the arrows needn't show a single hop, and an atom's periodic image may be nearer to the guest than the place that is shown.", "unit_cell_ang": [[5.246, 0.0, 0.0], [0.0, 5.03, 0.0], [0.0, 0.0, 5.059]], "supercell_ang": [[10.493, 0.0, 0.0], [5.246, 10.061, 0.0], [5.246, 0.0, 10.118]], "atoms": ["Ag 0.00 0.00 0.00 → -1.22 0.24 1.42", "O -2.68 -0.39 1.15 → -3.00 -0.69 1.00", "O -1.10 1.86 0.41 → -1.25 2.08 0.25", "O 1.38 -0.59 -1.62 → 1.26 -0.41 -1.42", "O -0.60 1.54 3.05 → -0.56 1.59 3.08", "O -1.37 -1.18 -1.45 → -1.32 -1.13 -1.38", "O 0.11 -1.39 2.19 → 0.22 -1.52 1.88", "Hf 0.98 0.48 2.24 → 1.19 0.41 2.06", "Hf 0.47 -2.36 -0.92 → 0.46 -2.13 -0.76", "Hf -2.39 0.62 -0.76 → -2.31 0.62 -0.91", "O -0.64 1.54 -1.99 → -0.64 1.55 -2.01", "Hf -1.83 -2.08 1.90 → -1.88 -2.27 1.87", "O 1.76 1.97 0.65 → 1.74 1.89 0.60", "O -1.53 -1.23 3.93 → -1.46 -1.20 3.79", "O 2.55 -0.42 1.17 → 2.58 -0.52 1.01", "Hf -1.92 2.99 1.85 → -1.92 3.07 1.89", "O -3.59 1.91 0.55 → -3.63 1.78 0.50", "Hf 0.40 2.96 -0.65 → 0.40 2.93 -0.67", "O -3.25 1.96 3.08 → -3.23 1.91 3.05", "Hf -2.22 0.60 4.36 → -2.21 0.59 4.38", "Hf 3.04 0.58 -0.69 → 3.03 0.60 -0.75"]}, "run_times": ["r²SCAN single point, in the DFT code, 2 runs (97 atoms): 27 s each on 16 vCPUs (AMD EPYC).", "HSE06 single point, in the DFT code, 2 runs (97 atoms): 131 to 198 s each on 16 vCPUs (AMD EPYC).", "RPA+ single point on r²SCAN's orbitals, in the DFT code, 2 runs (97 atoms): 4,691 to 5,055 s each on 60 vCPUs (Intel Xeon).", "RPA+ single point on HSE06's orbitals, in the DFT code, 2 runs (97 atoms): 3,491 to 7,200 s each on 60 vCPUs (AMD EPYC, Intel Xeon)."]}